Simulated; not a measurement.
{"formula": "Mn5Rh6Sb", "space_group": "Immm", "property": "magnetic ground state among collinear orders", "method": {"name": "r²SCAN", "program": "dft", "known_error": "On metals of V to Ni other than oxides and halides in our tests, it told rightly whether a magnet has a net moment or is an antiferromagnet in 82 of 96, made strong magnets' net moments 14% too large on average, and gave moments to 13 of 22 that have no magnetic order. Its competing phases and elements may have used any of our builds. Put on one zero, their energies agreed within 0.13 meV per atom in nine of ten, but about one magnetic run in fifty ended in another state."}, "notes": ["The moments are spins alone, and a site's is that within a sphere whose radius is about 0.4 of its atom's shortest bond.", "A label such as Mn1 counts that element's sites, in the structure's order.", "The values with spin–orbit coupling rest on a further run, with no atom moved and the spins started along c. All the others leave it out.", "The polarisation is averaged over about 0.1 eV.", "Moments that are too large can reverse the polarisation's sign, as they do in iron.", "In our tests r²SCAN made most magnetic metals' net moments too large, a few by over half. A weak moment can be several times too large, and even a large one may not be real.", "r²SCAN's large moments on Mn made several metals' volumes over 5% too large in our tests."], "caution": "Some of these results are doubtful; see the notes after them.", "structure": {"cell": {"a": 4.337, "b": 6.128, "c": 13.035}, "sites": [["Mn", "2a", 0, 0, 0], ["Mn", "4i", 0, 0, 0.329], ["Mn", "4j", 0.5, 0, 0.1671], ["Rh", "4h", 0, 0.2518, 0.5], ["Rh", "8l", 0, 0.2492, 0.1668], ["Sb", "2d", 0.5, 0, 0.5]], "relaxed_in": "r²SCAN", "starting_structure": "a calculated one from the Alexandria database"}, "values": {"magnetic_order": "ferromagnetic", "kind_of_order_is_decided_in_this_method": true, "net_moment_μB_per_formula_unit": 22.46, "magnetisation_T": 1.51, "site_moments_μB": {"Mn1": 3.88, "Mn2": 3.87, "Mn3": 3.91, "Rh1": 0.49, "Rh2": 0.52, "Sb": -0.04}, "spin_polarisation_at_fermi_level_percent": 45, "with_spin_orbit": {"sizes_of_spin_moments_μB": {"Mn": 3.89, "Rh": 0.51}, "net_spin_moment_μB_per_formula_unit": 22.49}, "without_it_on_the_same_k_points": {"sizes_of_spin_moments_μB": {"Mn": 3.89, "Rh": 0.52}, "net_spin_moment_μB_per_formula_unit": 22.53}, "list_of_orders": [{"order": "parallel spins", "energy_meV_per_magnetic_atom": 0}, {"order": "spins opposed in none of the Mn2–Mn3 pairs at 3.03 Å, half at 3.06 Å, none of the Mn1–Mn3 pairs at 3.07 Å and all of the Mn2–Mn2 pairs at 4.46 Å", "energy_meV_per_magnetic_atom": 41}, {"order": "spins opposed in none of the Mn2–Mn3 pairs at 3.03 Å, none at 3.06 Å, all of the Mn1–Mn3 pairs at 3.07 Å and none of the Mn2–Mn2 pairs at 4.46 Å", "energy_meV_per_magnetic_atom": 48}, {"order": "spins opposed in all of the Mn2–Mn3 pairs at 3.03 Å, none at 3.06 Å, none of the Mn1–Mn3 pairs at 3.07 Å and none of the Mn2–Mn2 pairs at 4.46 Å", "energy_meV_per_magnetic_atom": 57}]}, "ground_state": {"method": "r²SCAN", "program": "dft", "energy_above_hull_meV_per_atom": 0}, "notes_on_the_results": {"notes": ["By their coarse meshes of k-points, the list's energies can be several meV off.", "This is the lowest state found from 24 collinear starts. The list's distances and energies, per Mn, are from rougher runs with fewer k-points, on the structure relaxed from parallel spins. With the two compared states relaxed and with the full k-points, the best other state lies 39 meV per Mn higher. The list leaves out further states, from +51 up."]}}